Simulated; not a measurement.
{"formula": "CuTa2O6", "space_group": "P4_2/mnm", "property": "surface energy and work function", "of": {"face": "(1 0 0)", "terminations": ["2 O, with O at 0.11 Å beneath it as cut", "3 O, with CuTa2 at 0.94 Å beneath it as cut"]}, "method": {"name": "r²SCAN on a slab", "program": "dft", "known_error": "In our r²SCAN tests on four faces of Fe and Ni, work functions were 0.25 to 1.0 eV too low, and Fe's mean surface energy matched measurement; other magnets' are untested."}, "notes": ["The slab was started in the crystal's magnetic order, and no other was tried at the face.", "The surface stress is rough: in our test on one face of a metal, it went from 0.8 to 1.9 N/m with the mesh and the thickness.", "The moments are sizes, for each element's outermost atoms, however deep those lie. Each is within a sphere whose radius is about 0.4 of its atom's shortest bond, so a change in that bond at the face changes the value by that alone.", "The cut breaks 9.3 Ta–O (1.98 to 1.99 Å) and 4.6 Cu–O (2.02 to 2.13 Å) bonds per nm², for the two new faces together.", "The slab's two sides differ, so its energy and stress are their means, and any pair of numbers is in the order of the terminations.", "The slab is bare and stoichiometric. A learned potential (PET-OMat) chose its cut and starting positions, from which r²SCAN relaxed it, with its middle held. A reconstruction may have been missed, and no other thickness was tried.", "The values leave out spin–orbit coupling.", "The remaining notes are on the crystal's structure and ground state.", "A real form can lie above another if it is made at high pressure or temperature. DFT can also misrank two forms, as r²SCAN puts rutile above anatase, and hcp Co above bcc.", "Without a U, r²SCAN can turn an insulating oxide or halide with moments into a metal.", "r²SCAN can give a metal moments that are too large, or that the real one lacks, and can choose the wrong order."], "caution": "Some of these results are doubtful; see the notes after them.", "structure": {"cell": {"a": 4.735, "c": 9.131}, "sites": [["Cu", "2a", 0, 0, 0], ["Ta", "4e", 0, 0, 0.3317], ["O", "4f", 0.3098, 0.3098, 0], ["O", "8j", 0.2965, 0.2965, 0.3247]], "relaxed_in": "r²SCAN", "starting_structure": "a calculated one from the Materials Project", "slab": {"atoms": 108, "thickness_A": 14.2, "surface_cell": {"a": 9.47, "b": 10.29, "gamma": 117.4}}}, "values": {"mean_surface_energy_J_per_m2": 1.04, "work_function_eV": null, "mean_tensile_surface_stress_averaged_over_directions_N_per_m": 0.3, "outer_atoms_move_out_from_slab_middle_A": [{"O": 0.08}, {"O": 0.07}], "moment_within_spheres_of_topmost_atoms_μB": [{"Cu": 0.67}, {"Cu": 0.67}], "their_moment_within_spheres_in_the_crystal_μB": [{"Cu": 0.69}, {"Cu": 0.75}]}, "ground_state": {"method": "r²SCAN", "program": "dft", "energy_above_hull_meV_per_atom": 40, "magnetic_order": "ferromagnetic", "kind_of_order_is_decided_in_this_method": false}, "notes_on_the_results": {"notes": ["The crystal has next to no gap, but the slab has one of 0.41 eV, and its Fermi level is taken at the middle of that. So its levels are unreliable, and aren't given as values.", "By its gap, even the slab's middle seems to have lost the crystal's carriers. So the surface energy and stress may depend on the slab's thickness, and needn't be a thick crystal's.", "The remaining notes are on the crystal's structure and ground state.", "Another structure of this formula, one from OQMD in space group Pmmm, lies 38 meV per atom below the crystal.", "The magnetic order is undecided, since the lowest states are too close to rank with confidence.", "A distortion to a lower symmetry strains the crystal by up to 1.2% and shifts atoms by up to 0.06 Å, which is averaged out in the structure that is given."]}, "run_times": {"this_property": ["The learned potential PET-OMat, first guess at the structure, which DFT may not use (36 atoms): 16 s on 4 vCPUs (AMD EPYC).", "The learned potential PET-OMat, screening and relaxations of candidate slabs, 5 runs: from 8 s (at most 96 atoms) to 8.4 min (at most 155 atoms, 6 faces) on 16 vCPUs, summing to 18 min.", "r²SCAN relaxation in a fixed cell (144 atoms, 12 k-points, spin-polarised, cell with vacuum, 7 steps): 42 min on 32 vCPUs (AMD EPYC).", "r²SCAN relaxation in a fixed cell, 2 runs (spin-polarised, cell with vacuum, 7 steps): 36 min (72 atoms, 36 k-points) and 1.7 h (108 atoms, 16 k-points) on 16 vCPUs (AMD EPYC).", "r²SCAN single point, 2 runs (spin-polarised, cell with vacuum): 20 min (144 atoms, 24 k-points) and 51 min (108 atoms, 36 k-points) on 32 vCPUs (Intel Xeon).", "r²SCAN single point, 4 runs (spin-polarised): from 13 min (36 atoms, 504 k-points) to 29 min (72 atoms, 72 k-points, cell with vacuum) on 16 vCPUs, summing to 80 min.", "r²SCAN single point with band energies (108 atoms, 36 k-points, bands at 14 k-points, spin-polarised, cell with vacuum): 71 min on 32 vCPUs (Intel Xeon).", "Together these used 161 vCPU-hours.", "These runs were for 3 cuts of its faces together."]}}